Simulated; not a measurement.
{"formula": "VRhIr2", "space_group": "Ama2", "property": "electric field gradients and quadrupole couplings", "method": {"name": "r²SCAN", "program": "dft", "known_error": "These runs use's own PAW data, which differ from the ground state's."}, "notes": ["The gradients are for atoms at rest. Vzz is the tensor's principal value of largest size. A coupling is the size of eQVzz/h, for the isotope's tabulated quadrupole moment Q (Stone, IAEA, INDC(NDS)-0833, 2021). A site's number counts its element's sites in the structure's order.", "Spin–orbit coupling is left out, which can move the gradients at and beside Ir. In our tests it moved some heavy elements' by next to nothing, and Bi's in Bi₂Se₃ by over half."], "caution": "Some of these results are doubtful; see the notes after them.", "values": {"sites": {"V": {"Vzz_1e21_V_per_m2": 1.78, "asymmetry": 0.98, "isotope": "51V", "quadrupole_coupling_size_MHz": 2.24, "highest_NQR_line_MHz": 0.43}, "Rh": {"Vzz_1e21_V_per_m2": 2.41, "asymmetry": 0.89}, "Ir1": {"Vzz_1e21_V_per_m2": 8.68, "asymmetry": 0.75, "Vzz_axis": "at 77° to its shortest bond (to V)", "isotope": "191Ir", "quadrupole_coupling_size_MHz": 171, "highest_NQR_line_MHz": 93.3}, "Ir2": {"Vzz_1e21_V_per_m2": -8.64, "asymmetry": 0.7, "Vzz_axis": "along a", "isotope": "191Ir", "quadrupole_coupling_size_MHz": 171, "highest_NQR_line_MHz": 92.1}}}, "structure": {"cell": {"a": 4.312, "b": 9.385, "c": 5.399}, "sites": [["V", "4b", 0.25, 0.1676, 0], ["Rh", "4b", 0.25, 0.4171, 0.2517], ["Ir", "4b", 0.25, 0.1676, 0.5018], ["Ir", "4b", 0.25, 0.416, 0.7495]], "relaxed_in": "r²SCAN", "starting_structure": "a calculated one from the Open Quantum Materials Database"}, "ground_state": {"method": "r²SCAN", "program": "dft", "energy_above_hull_meV_per_atom": 0, "magnetic_order": "none"}, "notes_on_the_results": {"notes": ["By Löwdin's projections in the DFT code, Ir1's d orbitals hold 7.88 electrons, and dxy + dx²−y² − (dxz + dyz)/2 − dz² is −0.02, with z along the axis of Vzz; Ir2's d orbitals hold 7.87 electrons, and dxy + dx²−y² − (dxz + dyz)/2 − dz² is +0.01, with z along the axis of Vzz. These counts move charge from anions to cations, so they compare only between sites with like neighbours, and to about 0.03 electron. A positive imbalance makes Vzz more positive, but uneven p orbitals, which aren't counted, often outweigh it.", "The gradient at Ir1 and Ir2 is less sure than the known error says.", "At V and Rh, a coarser mesh of k-points may change the gradient by up to a quarter, or by 0.04 × 10²¹ V/m² where it is small.", "Where the asymmetry is near 1, Vzz's sign and axis say little."]}, "run_times": {"this_property": ["r²SCAN single point with electric field gradients (8 atoms, 3,510 k-points): 4.0 min on 4 vCPUs (Intel Xeon).", "r²SCAN single point with electric field gradients on a coarser k-mesh as a check (8 atoms, 1,728 k-points): 72 s on 4 vCPUs (Intel Xeon).", "r²SCAN single point (8 atoms, 864 k-points): 62 s on 4 vCPUs (AMD EPYC).", "Together these used 25 vCPU-minutes."]}}